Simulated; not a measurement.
{"formula": "Y6CN2S3", "space_group": "C2/m", "property": "relaxed structure and formation energy", "method": {"name": "r²SCAN", "program": "dft", "known_error": "On compounds other than oxides and halides in our tests, it missed measured formation enthalpies by 0.06 eV per atom and volumes by 1.6% on average. Its competing phases and elements may have used any of our builds. Put on one zero, their energies agreed within 0.13 meV per atom in nine of ten, but about one magnetic run in fifty ended in another state."}, "notes": ["A learned potential took the relaxation's first steps, and DFT finished it. No distortion of lower symmetry was looked for, except any that an order of spins or orbitals brings, so the crystal may be unstable against one.", "The hull is built from a list of measured and predicted phases of these elements, in the same method. Most of those were relaxed by a learned potential and then loosely by DFT, which in a few left the potential's cell as it was.", "In our tests the cohesive energies of 22 transition metals missed by 0.4 eV per atom on average, and a compound carries its elements' errors in proportion.", "The states at the Fermi level are averaged over about 0.1 eV.", "A label such as Y1 counts that element's sites, in the structure's order.", "The formation energy is relative to hcp Y (ferromagnetic in r²SCAN, unlike the real metal; the moments lower that metal by about 40 meV per Y atom), graphite, N₂ molecules and orthorhombic S₈.", "Our list of phases has no other structure of this formula, so none was compared."], "structure": {"cell": {"a": 6.329, "b": 10.959, "c": 6.613, "beta": 108.63}, "sites": [["Y", "4i", 0.2636, 0, 0.7893], ["Y", "8j", 0.2373, 0.1669, 0.2112], ["C", "2a", 0, 0, 0], ["N", "4g", 0, 0.3334, 0], ["S", "2d", 0, 0.5, 0.5], ["S", "4h", 0, 0.1663, 0.5]], "relaxed_in": "r²SCAN", "before_relaxation": {"source": "a calculated one from the Alexandria database", "space_group": "C2/m", "cell": {"a": 6.346, "b": 10.993, "c": 6.631, "beta": 108.55}, "sites": [["Y", "4i", 0.2633, 0, 0.7888], ["Y", "8j", 0.2372, 0.1668, 0.2115], ["C", "2a", 0, 0, 0], ["N", "4g", 0, 0.3334, 0], ["S", "2d", 0, 0.5, 0.5], ["S", "4h", 0, 0.1664, 0.5]]}}, "values": {"formation_energy_eV_per_atom": -1.94, "energy_above_hull_meV_per_atom": 10, "cohesive_energy_eV_per_atom": 6.17, "band_gap_eV": 0.0, "states_at_fermi_level_per_eV_per_atom": 0.26, "unenhanced_sommerfeld_coefficient_mJ_per_K2_per_mol_of_atoms": 0.62, "density_g_per_cm3": 5.12, "volume_Å3_per_atom": 18.11, "magnetic_order": "none", "dimensions_of_bonding": 3, "is_polar": false, "nearest_neighbours_Å": {"Y–C": 2.49, "Y–N": 2.49, "Y–S": 2.78}, "neighbours": {"Y1": "2 N at 2.49 Å, 1 C at 2.49 Å, 3 S at 2.78 Å and 9 Y (3 at 3.38, 4 at 3.65 and 2 at 3.66 Å) [YN₂CS₃ octahedron, angles 82 to 95°]", "Y2": "2 N at 2.49 Å, 1 C at 2.49 Å, 3 S at 2.78 Å and 9 Y at 3.38 to 3.66 Å [YN₂CS₃ octahedron, angles 82 to 94°]", "C": "6 Y at 2.49 Å", "N": "6 Y at 2.49 Å", "S1": "6 Y at 2.78 Å", "S2": "6 Y at 2.78 Å"}, "lowest_mixture_of_other_formulas": [{"formula": "YN", "space_group": "Fm-3m", "share_of_atoms": 0.333, "formation_energy_eV_per_atom": -1.959, "structure_is_from": "the Materials Project"}, {"formula": "Y6CS5", "space_group": "C2/m", "share_of_atoms": 0.333, "formation_energy_eV_per_atom": -2.061, "structure_is_from": "Alexandria"}, {"formula": "Y3CS2", "space_group": "C2/m", "share_of_atoms": 0.333, "formation_energy_eV_per_atom": -1.829, "structure_is_by_analogy": true}], "energy_above_that_mixture_meV_per_atom": 10}, "notes_on_the_results": {"notes": ["Through its 1 C, 2 N and 3 S, each Y shares edges with 12 Y, and corners with 6 Y (Y–N/C/S–Y 180°).", "No lower state came from starting with parallel spins."]}, "run_times": {"relaxation_and_ground_state": ["The learned potential PET-MAD, first guess at the structure, which DFT may not use (12 atoms): 16 s on 4 vCPUs (AMD EPYC).", "r²SCAN single point, 2 runs (12 atoms): 11 s (160 k-points, light settings) and 13 s (45 k-points, spin-polarised) on 4 vCPUs (AMD EPYC).", "r²SCAN single point, 3 runs (12 atoms): from 7 s (160 k-points, spin-polarised, light settings) to 12 s (448 k-points) on 16 vCPUs (AMD EPYC), summing to 30 s.", "r²SCAN relaxation, 2 runs (12 atoms): 11 s (192 k-points, 5 steps) and 18 s (448 k-points, 4 steps) on 16 vCPUs (AMD EPYC).", "r²SCAN single point with band energies (12 atoms, 216 k-points, bands at 306 k-points): 14 s on 16 vCPUs (AMD EPYC).", "Together these used 22 vCPU-minutes."]}}